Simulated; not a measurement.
{"property": "binding energies and charge levels of a defect pair", "host": "zinc-blende ZnTe", "formula": "ZnTe", "space_group": "F-43m", "defect": "Al on a site of Zn next to a vacancy of Te", "symbol": "Al_Zn–v_Te", "method": "The defects' values and the gaps are calculated by DFT, and not measured. The main ones are the hybrid HSE06's, with r²SCAN's beside them where those were obtained. The program is the DFT code, a plane-wave PAW code, at 420 eV, with one mean-value k-point in each supercell. In every functional the cell is held at r²SCAN's lattice, and the host's sites and the distances between them are r²SCAN's. At each charge r²SCAN relaxed many starts in the small cell (sites, bonds made or broken, spins and random moves), and the best of those in the main cell. HSE06 then relaxed the best few at the charges that might be stable, with further starts where a carrier might settle on one atom. Charged cells have Kumagai and Oba's correction (Phys. Rev. B 89, 195205), by our own code, with the static permittivity. Band edges are the perfect crystal's in the same functional, a hybrid's from a coarse mesh plus r²SCAN's change to a fine one, and they aren't shifted to the measured gap. As a check of the size, r²SCAN's lowest structures were relaxed again in the large cell. There is no spin–orbit coupling, dispersion term or vibrational energy. Each run's spin is collinear and fixed. Open shells with no net spin were tried only on dangling bonds in a covalent crystal, or where some moments had turned over by themselves. Holes on separate anions were mostly tried only with parallel spins, so their net spin is undecided.", "known_error": "Against 60 measured levels of pairs, most of them in Si and none a deep one in an oxide, this method's HSE06 missed by 0.09 eV on average and by at most 0.42, so close levels or spins may be in the wrong order, and 14 of the 60 came out metastable or at or beyond a band's edge. Against 18 measured binding energies HSE06 missed by 0.21 eV on average and by at most 0.74, nearly always binding too strongly. Other functionals' values weren't checked against measurements. Levels in wide-gap oxides and nitrides are probably less sure, since they move with the share of exact exchange. The large cell moved about 95% of r²SCAN's levels and bindings by 0.09 eV or less, though it tends to move a layered host's further. Searching 61 defects again, with three times the random moves, found a lower state in HSE06 for 5 of them, by 0.2 to 0.5 eV, and at 7 of 183 stable charges.", "definitions": "The two parts are nearest neighbours of their kinds of site, and an interstitial lies beside its partner or on an atom beside it. A binding energy is the separate parts' energy less the pair's, so it's positive where they attract. At a fixed charge the parts share it in the cheapest way that their counted states allow, which may leave a hole (h⁺) or an electron (e⁻) to the crystal. At a given Fermi level each has its own stable charge, and electrons come and go at that level. A neutral defect is the lowest of its neutral state and its charged ones with their carriers given to the crystal, at the band's edge or self-trapped. Each charge has the lowest sites, shape and spin that were found for it, so a level may join states on unlike sites. Levels are thermodynamic. Stable charges, structures and unlabelled values are HSE06's. A level at or just beyond an edge is of a localised state, and may lie inside the real gap, above all where HSE06's is too narrow. Another functional's values are for the same charges, from its own valence band, and may lie outside its own gap. They're left out where no such state was obtained in it, or its lowest isn't counted. A state isn't counted if a carrier has over 30% of its weight spread on the far half of the atoms, so shallow, hydrogen-like levels are missing, and such a donor or acceptor shows as charged across the gap. Nor is one in which the host breaks down at an extreme charge, by joining its anions with more holes than the parts bring or by further atoms leaving their sites, though most that have a milder charge's shape do count, as do most pairs with v_O at +2. Such states weren't searched in full. A state's energy is its cell's less the perfect cell's, with its electrons exchanged at the valence band's top and no reservoir for its atoms. Its nearest atoms are in Å from its middle. An atom's moment is the spin in its share of the cell, which can be a neighbour's dangling bond's. A small v is a vacancy.", "notes_with_values_in_HSE06_unless_they_name_another_method": ["Some of these results are doubtful; see the notes after them."], "band_gap_eV": {"HSE06": 2.24, "r2SCAN": 1.79}, "binding_energies": {"at_fixed_charge": [{"reaction": "Al_Zn(+1) + v_Te(+2) → Al_Zn–v_Te(+3)", "binding_eV": {"HSE06": -1.18, "r2SCAN": -1.12, "r2SCAN_in_the_large_cell": -1.12}}, {"reaction": "Al_Zn(+1) + v_Te(0) → Al_Zn–v_Te(+1)", "binding_eV": {"HSE06": 0.14, "r2SCAN": 0.14, "r2SCAN_in_the_large_cell": 0.14}}, {"reaction": "Al_Zn(+1) + v_Te(0) + 2 e⁻ → Al_Zn–v_Te(-1)", "doubt": "Undecided, since in HSE06 it would move by -1.1 eV with the rearranged states that aren't counted.", "binding_eV": {"HSE06": 1.86}}], "by_fermi_level_in_HSE06": [{"fermi_level": "the valence band's top", "reaction": "Al_Zn(+1) + v_Te(+2) → Al_Zn–v_Te(+3)", "binding_eV": {"HSE06": -1.18}}, {"fermi_level": "mid-gap", "reaction": "Al_Zn(+1) + v_Te(0) → Al_Zn–v_Te(+1)", "binding_eV": {"HSE06": 0.14}}, {"fermi_level": "the conduction band's bottom", "reaction": "Al_Zn(+1) + v_Te(0) + 2 e⁻ → Al_Zn–v_Te(-1)", "doubt": "Undecided, since in HSE06 it would move by -1.0 eV with the rearranged states that aren't counted.", "binding_eV": {"HSE06": 1.86}}], "between_neutral_defects_in_HSE06": {"binding_eV": {"HSE06": 0.77}, "with_their_carriers_in_the_crystal": ["Al_Zn(+1)"]}}, "stable_charges_in_HSE06": [3, 1, -1], "charge_transition_levels": [{"transition": "(+3/+1)", "above_valence_band_eV": {"HSE06": 0.4, "r2SCAN": 0.14, "r2SCAN_in_the_large_cell": 0.14}, "below_conduction_band_in_HSE06_eV": 1.83}, {"transition": "(+1/-1)", "above_valence_band_eV": {"HSE06": 1.38, "r2SCAN": 1.05, "r2SCAN_in_the_large_cell": 1.05}, "below_conduction_band_in_HSE06_eV": 0.86}], "levels_of_metastable_charges_between": [{"transition": "(+3/+2)", "above_valence_band_eV": {"HSE06": 0.43, "r2SCAN": 0.12, "r2SCAN_in_the_large_cell": 0.12}, "below_conduction_band_in_HSE06_eV": 1.8}, {"transition": "(+2/+1)", "above_valence_band_eV": {"HSE06": 0.38, "r2SCAN": 0.16, "r2SCAN_in_the_large_cell": 0.16}, "below_conduction_band_in_HSE06_eV": 1.86}, {"transition": "(+1/0)", "above_valence_band_eV": {"HSE06": 1.6, "r2SCAN": 1.21}, "below_conduction_band_in_HSE06_eV": 0.63}, {"transition": "(0/-1)", "above_valence_band_eV": {"HSE06": 1.15, "r2SCAN": 0.9}, "below_conduction_band_in_HSE06_eV": 1.08}], "parts_alone": {"Al_Zn": {"stable_charges_in_HSE06": [1], "charge_transition_levels": [], "levels_at_or_just_beyond_an_edge_in_HSE06": [{"transition": "(+1/-1)", "above_valence_band_eV": {"HSE06": 2.27, "r2SCAN": 1.94, "r2SCAN_in_the_large_cell": 1.94}, "below_conduction_band_in_HSE06_eV": -0.03}]}, "v_Te": {"stable_charges_in_HSE06": [2, 0], "charge_transition_levels": [{"transition": "(+2/0)", "above_valence_band_eV": {"HSE06": 1.07, "r2SCAN": 0.77, "r2SCAN_in_the_large_cell": 0.77}, "below_conduction_band_in_HSE06_eV": 1.17}], "levels_of_metastable_charges_between": [{"transition": "(+2/+1)", "above_valence_band_eV": {"HSE06": 1.56, "r2SCAN": 1.24, "r2SCAN_in_the_large_cell": 1.24}, "below_conduction_band_in_HSE06_eV": 0.67}, {"transition": "(+1/0)", "above_valence_band_eV": {"HSE06": 0.57, "r2SCAN": 0.29, "r2SCAN_in_the_large_cell": 0.29}, "below_conduction_band_in_HSE06_eV": 1.67}]}}, "states": [{"method": "HSE06", "charge": 3, "stable_for_fermi_levels_eV": [0.0, 0.4], "net_spin_μB": 0, "structure": "One Al lies 0.76 Å from a 4-fold site of Zn, with 3 Te at 2.55 Å. A 4-fold site of Te is empty, 3.40 Å from the Al.", "energy_eV": {"HSE06": 9767.111}, "of_which_Kumagai_Oba_correction_eV": 0.692, "nearest_atoms": ["Al -0.98 -0.98 -0.98", "Te -2.11 1.01 -2.11", "Te -2.11 -2.11 1.01", "Te 1.01 -2.11 -2.11", "Zn 2.89 2.89 -0.90", "Zn -0.90 2.89 2.89", "Zn 2.89 -0.90 2.89"]}, {"method": "HSE06", "charge": 2, "stable_for_fermi_levels_eV": null, "net_spin_μB": 1, "structure": "One Al lies on a 4-fold site of Zn, with 3 Te at 2.66 Å. A 4-fold site of Te is empty, 2.53 Å from the Al. Its largest moments, in μB, are 0.62 on Al.", "energy_eV": {"HSE06": 9767.542}, "of_which_Kumagai_Oba_correction_eV": 0.254}, {"method": "HSE06", "charge": 1, "stable_for_fermi_levels_eV": [0.4, 1.38], "net_spin_μB": 0, "structure": "One Al lies 0.65 Å from a 4-fold site of Zn, with 1 Zn at 2.68 Å and 3 Te at 2.70 to 2.83 Å. A 4-fold site of Te is empty, 2.15 Å from the Al.", "energy_eV": {"HSE06": 9767.92}, "of_which_Kumagai_Oba_correction_eV": 0.03, "nearest_atoms": ["Al -0.54 0.76 0.54", "Zn 1.36 0.80 -1.36", "Te -2.48 2.31 -0.53", "Te 0.53 2.31 2.48", "Te -2.27 -0.65 2.27", "Zn -1.31 -2.64 -2.41", "Zn 2.42 -2.64 1.31"], "next_state_found": {"method": "HSE06", "higher_by_eV": {"HSE06": 0.17}, "net_spin_μB": 0, "structure": "One Al lies 0.80 Å from a 4-fold site of Zn, with 3 Te at 2.85 to 2.86 Å. A 4-fold site of Te is empty, 1.84 Å from the Al."}}, {"method": "HSE06", "charge": 0, "stable_for_fermi_levels_eV": null, "net_spin_μB": 1, "structure": "One Zn lies between the sites, with 1 Al at 2.65 Å, 1 Zn at 2.65 Å and 1 Te at 2.84 Å. One Al lies 0.36 Å from a 4-fold site of Zn, with 1 Zn at 2.65 Å and 3 Te at 2.68 to 2.74 Å. A 4-fold site of Te is empty, 1.25 Å from the Zn and 2.38 Å from the Al. A 4-fold site of Zn is empty, 1.73 Å from the Zn and 3.96 Å from the Al. The two empty sites are 2.65 Å apart. Those two atoms are 2.65 Å apart. Its largest moments, in μB, are 0.22 on Zn, 0.21 on Al and 0.20 on Zn.", "energy_eV": {"HSE06": 9769.523}, "of_which_Kumagai_Oba_correction_eV": 0}, {"method": "HSE06", "charge": -1, "stable_for_fermi_levels_eV": [1.38, 2.24], "net_spin_μB": 0, "structure": "One Zn lies between the sites, with 1 Zn at 2.51 Å and 2 Te at 2.74 to 2.78 Å. One Zn lies between the sites, with 1 Al at 2.55 Å and 2 Te at 2.74 Å. One Al lies 0.51 Å from a 4-fold site of Zn, with 1 Zn at 2.55 Å and 3 Te at 2.68 to 2.79 Å. A 4-fold site of Zn is empty, 1.05 Å from the Zn, 3.97 Å from the Zn and 4.21 Å from the Al. A 4-fold site of Te is empty, 1.93 Å from the Zn, 1.90 Å from the Zn and 2.37 Å from the Al. A 4-fold site of Zn is empty, 3.90 Å from the Zn, 1.30 Å from the Zn and 3.84 Å from the Al.", "energy_eV": {"HSE06": 9770.675}, "of_which_Kumagai_Oba_correction_eV": 0.172, "nearest_atoms": ["Zn -1.88 -0.51 -0.29", "Zn 1.39 0.83 -0.06", "Al 1.38 -0.97 1.73", "Zn -1.82 1.26 1.50", "Te -0.41 -2.62 -2.27", "Te -0.21 3.10 -2.32", "Te 2.69 3.16 0.57", "Te 2.69 0.20 -2.39", "Te -3.34 -2.73 0.53", "Te -3.35 0.25 -2.47", "Te 2.84 -2.89 0.56", "Te 2.84 0.20 3.65", "Te -0.18 -2.60 3.38"], "next_state_found": {"method": "HSE06", "higher_by_eV": {"HSE06": 0.2}, "net_spin_μB": 0, "structure": "One Al lies between the sites, with 2 Zn at 2.52 Å and 1 Te at 2.81 Å. A 4-fold site of Te is empty, 1.30 Å from the Al. A 4-fold site of Zn is empty, 1.63 Å from the Al. The two empty sites are 2.65 Å apart."}}], "search": {"charges_tried": [-3, -2, -1, 0, 1, 2, 3, 4, 5], "r2SCAN_relaxations_in_the_small_cell": 319, "r2SCAN_relaxations_in_the_main_cell": 51, "HSE06_relaxations": 22}, "host_crystal": {"lattice": "relaxed in r²SCAN", "primitive_cell_Å": ["3.0569 -3.0569 0.0000", "-3.0569 0.0000 -3.0569", "3.0569 3.0569 0.0000"], "atoms_Å": ["Zn 0.0000 0.0000 0.0000", "Te 1.5284 -1.5284 -1.5284"], "static_permittivity_in_r2SCAN_xx_yy_zz": [10.5, 10.5, 10.5], "supercells": {"small": {"atoms": 64, "nearest_image_Å": 12.2}, "main": {"atoms": 216, "nearest_image_Å": 18.3, "matrix": [[-3, -6, -3], [-3, 0, 3], [-3, 0, -3]], "k_point": [0.23, -0.23, -0.25]}, "large": {"atoms": 384, "nearest_image_Å": 24.5}}}, "notes_on_the_results": {"notes_with_values_in_HSE06_unless_they_name_another_method": ["Al_Zn–v_Te(0) has more of the host's atoms off their sites than at +3, so its further carriers may be held by the rearranged host as much as by the defect.", "Al_Zn–v_Te(-1) has more of the host's atoms off their sites than at +3, so its further carriers may be held by the rearranged host as much as by the defect.", "In r²SCAN, at some Fermi levels, the atoms of Al_Zn–v_Te are lower as another defect of charge -3, which isn't counted. There: One Al lies on a 4-fold site of Te, with 3 Zn at 2.40 Å. A 4-fold site of Zn is empty, 2.78 Å from the Al.", "Al_Zn–v_Te(-3) has a state in which atoms of the host have left their sites to take the further electrons, which isn't counted. It would lie under the more positive charges for a Fermi level above 2.17 eV.", "In r²SCAN, at some Fermi levels, the atoms of v_Te are lower as another defect of charge -2, which isn't counted. There: One Zn lies 0.38 Å from a 4-fold site of Te, with 3 Zn at 2.34 to 2.59 Å. One Zn lies between the sites, with 2 Zn at 2.54 to 2.64 Å and 2 Te at 2.64 to 2.71 Å. A 4-fold site of Zn is empty, 2.92 Å from the Zn and 1.24 Å from the Zn. A 4-fold site of Zn is empty, 2.65 Å from the Zn and 4.14 Å from the Zn. The two empty sites are 4.32 Å apart. Those two atoms are 2.54 Å apart.", "v_Te(-2) has a state in which atoms of the host have left their sites to take the further electrons, which isn't counted. It would lie under the more positive charges for a Fermi level above 1.69 eV.", "v_Te(-1) has a state in which atoms of the host have left their sites to take the further electrons, which isn't counted. It would lie under the more positive charges for a Fermi level above 1.90 eV."]}, "run_times": ["search of many r²SCAN relaxations, four at a time, in the small cell, 14 runs (63 to 64 atoms): 802 to 3,174 s each on 16 vCPUs (AMD EPYC).", "r²SCAN relaxation, in the main cell, 53 runs: 6 to 32 s each on one H100.", "HSE06 band edges, in the primitive cell (2 atoms): 12 s on 32 vCPUs (AMD EPYC).", "r²SCAN band edges, in the primitive cell, 2 runs (2 atoms): 6 to 27 s each on 32 vCPUs (AMD EPYC).", "HSE06 relaxation, in the main cell, 23 runs: 19 to 112 s each on one H100.", "r²SCAN relaxation, in the large cell, 5 runs: 12 to 34 s each on one H100."]}